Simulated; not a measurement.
{"formula": "TlCu2Br8", "space_group": "P-1", "property": "Bader charges", "method": {"name": "r²SCAN+rVV10, with Bader's analysis of the density", "program": "our DFT code", "known_error": "In our tests on over 100 crystals, our DFT code's and VASP's mean charges of an element differed by 0.01 e in the median, and by about 0.3 e at most, in perchlorates, where our DFT code's match a calculation with all the electrons."}, "notes": ["Sites are numbered by element in the order of the structure's list, and are given only where an element's atoms differ by 0.05 e or more.", "A Bader charge is not an oxidation state: in a salt it's usually smaller, and in an alloy it also counts how the atoms share the space.", "Our own script averages the atoms' charges, and gives any maximum of the density on a bond between two like atoms of a non-metal or metalloid to those atoms.", "The values leave out spin–orbit coupling.", "The remaining notes are on the crystal's structure and ground state.", "r²SCAN binds monovalent Cu in halides too weakly against divalent Cu and the metal, by 0.3 to 0.5 eV for each Cu atom in our tests against measurement. So it makes the real CuCl, CuBr and CuI unstable, and halides with less Cu too stable.", "Without a U, the gap in r²SCAN+rVV10 of a compound with moments on an open d shell can be several times too narrow.", "r²SCAN+rVV10 can choose the wrong magnetic order, or give one to a crystal that really has none."], "caution": "The crystal's structure or ground state is in some doubt; see the notes after the results.", "values": {"mean_charges_e": {"Tl": 1.12, "Cu": 0.78, "Br": -0.33}, "charges_of_unlike_sites_e": {"Br1": -0.41, "Br2": -0.33, "Br3": -0.35, "Br4": -0.43, "Br5": -0.34, "Br6": -0.22, "Br7": -0.41, "Br8": -0.19}, "mean_basin_volumes_Å3": {"Tl": 19.8, "Cu": 12.9, "Br": 33.6}}, "structure": {"cell": {"a": 6.842, "b": 7.557, "c": 12.923, "alpha": 105.77, "beta": 99.89, "gamma": 93.44}, "sites": [["Tl", "2i", 0.0843, 0.4596, 0.2528], ["Cu", "2i", 0.0528, 0.7528, 0.5331], ["Cu", "2i", 0.2521, 0.6186, 0.0218], ["Br", "2i", 0.0926, 0.3369, 0.8805], ["Br", "2i", 0.1546, 0.8204, 0.9132], ["Br", "2i", 0.1925, 0.193, 0.3533], ["Br", "2i", 0.1991, 0.4616, 0.6133], ["Br", "2i", 0.2848, 0.7613, 0.4176], ["Br", "2i", 0.2975, 0.979, 0.6716], ["Br", "2i", 0.3934, 0.4328, 0.137], ["Br", "2i", 0.4369, 0.9017, 0.14]], "relaxed_in": "r²SCAN+rVV10", "starting_structure": "a calculated one from the Alexandria database"}, "ground_state": {"method": "r²SCAN+rVV10", "program": "our DFT code", "energy_above_hull_meV_per_atom": 64, "magnetic_order": "antiferromagnetic", "kind_of_order_is_decided_in_this_method": false}, "notes_on_the_results": {"notes": ["The remaining notes are on the crystal's structure and ground state.", "The crystal's relaxation began in space group C2/m with 11 atoms in the primitive cell, and didn't keep that symmetry.", "The magnetic order is undecided, since the lowest states are too close to rank with confidence.", "The gap depends on the order: in r²SCAN+rVV10 and on the same k-points, another state, with a net moment of 1.0 μB per formula unit, has a gap that is 0.08 eV narrower.", "Against the structure on which the magnetic orders were first compared, the lowest one's relaxation strains the crystal by up to 6.0% and shifts atoms by up to 1.07 Å.", "The ground state's band edges weren't searched for again with spin–orbit coupling, so its gap with that may be too wide."]}, "run_times": {"this_property": ["Our DFT code, r²SCAN+rVV10 single point with Bader charges (44 atoms, 72 k-points, spin-polarised): 31 min on 16 vCPUs (Intel Xeon)."]}}